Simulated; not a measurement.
{"material": "amorphous As₅₀Ge₂₀Se₃₀", "nominal_atomic_percent": {"As": 50.0, "Ge": 20.0, "Se": 30.0}, "how_its_cells_were_made": "A learned potential (a NEP) cooled 6 melts of about 100 atoms (starting temperature 1200 K) at 0.7 K/ps, under 0.3 GPa, and another, PET-MAD, annealed them. VASP, in r²SCAN+rVV10 without spin, then relaxed each glass's atoms and volume at 0 K. The melts were cooled under a load, which was chosen to bring six trial glasses near their measured densities. So fast a quench leaves more disorder than a real glass has, and the composition may really crystallise or unmix.", "cells": 6, "density": {"method": "The volume that VASP's r²SCAN+rVV10 gave after the learned potential's quench.", "known_error": "It was about 4% under the measured density in 32 chalcogenide glasses and films.", "g_per_cm3": 4.68}, "thermal_conductivity": {"method": "Calculated by the harmonic theory of Allen and Feldman, in r²SCAN+rVV10 without spin, by our plane-wave PAW DFT code. That relaxed each cell's atoms again at its volume, to 0.003 eV/Å, and found its force constants by perturbation theory, at 300 eV and Γ. They were interpolated to 4×4×4 wavevectors, with the long-ranged forces of the Born charges. A mode's diffusivity sums its couplings to the others by the heat flux, and we gave that sum's delta function a Gaussian's standard deviation of 0.44 to 0.47 meV, which is four spacings of the lower half of the modes. The modes have Bose–Einstein statistics, and the structure is frozen at every temperature. Anharmonicity, the long free paths of sound waves, any electrons' heat and a film's interfaces are left out.", "known_error": "It usually reads low, and it failed its check on changes. For about 35 chalcogenide glasses and films at room temperature, it gave a median of about 0.75 of the measured value, and 0.6 to 1.15 for eight in ten. Most bulk selenides read about 0.7, as did Ge₂Sb₂Te₅, the best-measured film, while one laboratory's films and two Te-rich glasses mostly read high. It followed the changes among bulk Ge–Ga–Se glasses, but among like tellurides it did worse than assuming none. Other temperatures are unchecked, and many such glasses soften or crystallise below 600 K.", "numerical_tests": "In tests on about ten chalcogenide cells, another k-point moved the value at 300 K by up to 4%, and the recommended 500 eV by about 1% at most. Leaving out the Born charges' forces lowered it by 2 to 6%. VASP's force constants, with our own sum, gave 7% more in one cell. Twice the atoms moved GeSe₂'s by −1 ± 3%.", "at_300_k_w_per_m_k": 0.169, "its_standard_error_over_the_cells": 0.006, "by_cell_at_300_k_w_per_m_k": {"1": 0.177, "2": 0.152, "3": 0.169, "4": 0.154, "5": 0.172, "6": 0.192}, "thermal_diffusivity_at_300_k_mm2_per_s": 0.116, "by_temperature_w_per_m_k": {"100 K": 0.15, "150 K": 0.161, "200 K": 0.166, "250 K": 0.168, "300 K": 0.169, "400 K": 0.171, "500 K": 0.172, "600 K": 0.172}}, "minimum_thermal_conductivity": {"method": "Cahill and Pohl's formula, for comparison, with the speeds of sound from Voigt's averages of VASP's r²SCAN+rVV10 elastic constants. For those a learned potential proposed how the ions follow a strain.", "known_error": "It reads high. For about 35 chalcogenides, the value at 300 K was a median 1.3 times the measured one, and 1.1 to 2.1 for eight in ten. Such cells' Young's moduli average about 14% under the measured ones, so the speeds are probably a little low.", "longitudinal_and_transverse_speeds_km_per_s": [2.72, 1.53], "at_300_k_w_per_m_k": 0.35, "at_high_temperature_w_per_m_k": 0.36}, "thermodynamics": {"method": "Our harmonic sums over the same r²SCAN+rVV10 modes of our DFT code, at constant volume.", "known_error": "They weren't checked against measurements. They leave out anharmonicity, expansion, the glass transition and the configurational entropy.", "heat_capacity_j_per_g_k": {"100 K": 0.219, "150 K": 0.268, "200 K": 0.292, "250 K": 0.304, "300 K": 0.311, "400 K": 0.319, "500 K": 0.323, "600 K": 0.325}, "vibrational_entropy_at_300_k_j_per_k_and_mole_of_atoms": 38.3, "zero_point_energy_mev_per_atom": 28.5}, "vibrations": {"method": "Our sums over the same harmonic r²SCAN+rVV10 modes and Allen–Feldman diffusivities of our DFT code, with the cells pooled. A participation ratio is 1 where all atoms share a mode's energy equally.", "known_error": "They weren't checked against measurements. In four cells of various glasses, VASP's wavenumbers agreed within about 5 cm⁻¹ (root mean square). So small a cell describes the lowest band poorly, and overstates a localised mode's participation ratio.", "columns": ["per cent of the modes", "their mean diffusivity in mm²/s", "per cent of the conductivity at 300 K", "their mean participation ratio at Γ", "per cent of the infrared intensity at Γ, by the Born charges of every cell"], "by_wavenumber_per_cm": {"0 to 20": [1.1, 0.75, 7.6, 0.33, 0.0], "20 to 40": [6.3, 0.342, 19.7, 0.45, 1.3], "40 to 60": [8.8, 0.248, 19.7, 0.46, 2.0], "60 to 80": [9.8, 0.192, 16.9, 0.46, 2.6], "80 to 100": [9.8, 0.152, 13.3, 0.46, 4.1], "100 to 120": [8.7, 0.117, 9.0, 0.45, 4.6], "120 to 140": [5.8, 0.068, 3.5, 0.33, 2.9], "140 to 160": [2.8, 0.023, 0.6, 0.16, 2.4], "160 to 180": [3.3, 0.02, 0.6, 0.13, 4.3], "180 to 200": [5.1, 0.022, 1.0, 0.14, 8.1], "200 to 220": [6.4, 0.022, 1.2, 0.15, 8.9], "220 to 240": [10.6, 0.029, 2.6, 0.22, 19.1], "240 to 260": [10.6, 0.033, 2.9, 0.24, 18.3], "260 to 280": [6.9, 0.023, 1.3, 0.15, 12.7], "280 to 300": [3.3, 0.013, 0.3, 0.07, 7.3], "300 to 320": [0.6, 0.004, 0.0, 0.04, 1.5]}}, "dielectric_response": {"method": "Perturbation theory in r²SCAN+rVV10 by our DFT code, on one shifted k-point, with the ions' part from the harmonic modes at Γ. One soft mode can dominate that part in a cell, so these are medians over every cell.", "known_error": "These weren't checked against measurements, and defect levels in a quenched cell's gap can inflate them. In 99 chalcogenide cells the electronic constant was a median 6% above that of a method in VASP, and the static one 9%. In every cell, the program warned that the k-points may be too few for this response.", "electronic_dielectric_constant": 11.6, "static_dielectric_constant": 15.2, "mean_born_charges_e": {"As": 0.12, "Ge": 2.01, "Se": -1.56}}, "run_times": ["r²SCAN+rVV10 relaxation, perturbation theory with a field and Allen–Feldman sums in our DFT code, 6 runs (100 atoms): 855 to 1,146 s each on 16 vCPUs (AMD EPYC)."]}